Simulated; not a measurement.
{"formula": "Mg2ZnSe2S", "space_group": "Cmc2_1", "property": "band gap under pressure", "method": {"name": "r²SCAN, from cells of slightly less and more volume with the shape and atoms relaxed, at 0 K", "program": "dft", "known_error": "In our tests of r²SCAN on nine mostly stiff crystals without moments, the gap's dE/d ln V was on average 1.0 eV from the measured one and its dE/dP 7 meV per GPa, though a soft crystal's error per GPa can be many times that."}, "notes": ["The remaining notes are on the crystal's structure and ground state.", "The gap in r²SCAN is typically 20 to 30% too narrow, by our tests."], "values": {"gap_slope_with_pressure_meV_per_GPa": 80.5, "gap_slope_with_log_volume_eV": -4.64, "least_direct_gap_slope_with_log_volume_eV": -4.64, "hydrostatic_bulk_modulus_GPa": 57.6}, "structure": {"cell": {"a": 12.335, "b": 7.063, "c": 6.575}, "sites": [["Mg", "8b", 0.1598, 0.1744, 0], ["Zn", "4a", 0, 0.3483, 0.4813], ["Se", "8b", 0.1596, 0.1752, 0.6086], ["S", "4a", 0, 0.3472, 0.1233]], "relaxed_in": "r²SCAN", "starting_structure": "a calculated one from the Alexandria database"}, "ground_state": {"method": "r²SCAN", "program": "dft", "energy_above_hull_meV_per_atom": 30, "band_gap_eV": 3.13, "magnetic_order": "none"}, "notes_on_the_results": {"notes": ["With 2% less and more volume (steps of 0.02 in ln V), and the shape and atoms relaxed, the pressure changes by +1.20 and −1.10 GPa, which is a bulk modulus of 57.6 GPa. Each 1% of volume changes a by 0.31%, b by 0.33% and c by 0.35%.", "The r²SCAN gap changes by +93 meV when squeezed and by −92 meV when stretched, so dE/d ln V is −4.64 eV and dE/dP is 80.5 meV per GPa.", "The gap stays direct, so the least direct gap has nearly the same slope."]}, "run_times": {"this_property": ["r²SCAN relaxation in a fixed cell, 8 runs (12 atoms, 128 k-points): from 13 s (2 steps) to 27 s (4 steps) on 16 vCPUs (AMD EPYC), summing to 2.5 min.", "r²SCAN single point with band energies, 3 runs (12 atoms, 36 k-points, bands at 39 k-points): 15 to 24 s each on 4 vCPUs (AMD EPYC), summing to 56 s.", "Together these used 44 vCPU-minutes."]}}